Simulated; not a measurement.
{"formula": "Sr3ZnIn", "space_group": "Cmcm", "property": "relaxed structure and formation energy", "method": {"name": "r²SCAN", "program": "dft", "known_error": "On layered and molecular crystals in our tests, it missed measured formation enthalpies by 0.09 eV per atom on average, and without dispersion forces made volumes 4% too large. Its competing phases and elements may have used one too. Put on one zero, their energies agreed within 0.13 meV per atom in nine of ten, but about one magnetic run in fifty ended in another state."}, "notes": ["A learned potential took the relaxation's first steps, and DFT finished it. No distortion of lower symmetry was looked for, except any that an order of spins or orbitals brings, so the crystal may be unstable against one.", "The hull is built from a list of measured and predicted phases of these elements, in the same method. Most of those were relaxed by a learned potential and then loosely by DFT, which in a few left the potential's cell as it was.", "The states at the Fermi level are averaged over about 0.1 eV.", "A label such as Sr1 counts that element's sites, in the structure's order.", "The formation energy is relative to fcc Sr (ferromagnetic in r²SCAN, unlike the real metal; the moments lower that metal by about 8 meV per Sr atom), hcp Zn and tetragonal In.", "Our list of phases has no other structure of this formula, so none was compared."], "caution": "Some of these results are doubtful; see the notes after them.", "values": {"formation_energy_eV_per_atom": -0.307, "energy_above_hull_meV_per_atom": 40, "cohesive_energy_eV_per_atom": 2.16, "band_gap_eV": 0.0, "states_at_fermi_level_per_eV_per_atom": 0.69, "unenhanced_sommerfeld_coefficient_mJ_per_K2_per_mol_of_atoms": 1.62, "density_g_per_cm3": 4.05, "volume_Å3_per_atom": 36.35, "magnetic_order": "none", "dimensions_of_bonding": 2, "is_polar": false, "nearest_neighbours_Å": {"Sr–In": 3.4, "Sr–Zn": 3.4}, "neighbours": {"Sr1": "2 In at 3.41 Å, 2 Zn at 3.42 Å and 5 Sr (1 at 3.85 and 4 at 4.04 Å)", "Sr2": "4 Zn (2 at 3.48 and 2 at 3.49 Å), 4 In (2 at 3.48 and 2 at 3.49 Å) and 6 Sr (2 at 3.85 and 4 at 4.04 Å)", "Sr3": "2 In at 3.40 Å, 2 Zn at 3.40 Å and 5 Sr (1 at 3.85 and 4 at 4.04 Å)", "Zn": "8 Sr at 3.40 to 3.49 Å", "In": "8 Sr at 3.40 to 3.49 Å"}, "shortest_distances_of_other_pairs_Å": {"Zn–In": 3.99}, "lowest_mixture_of_other_formulas": [{"formula": "Sr28In11", "space_group": "Imm2", "share_of_atoms": 0.678, "formation_energy_eV_per_atom": -0.388, "structure_is_from": "the Materials Project"}, {"formula": "SrZn2", "space_group": "Imma", "share_of_atoms": 0.3, "formation_energy_eV_per_atom": -0.246, "structure_is_from": "the Materials Project"}, {"formula": "Sr3In2", "space_group": "C2/c", "share_of_atoms": 0.022, "formation_energy_eV_per_atom": -0.484, "structure_is_by_analogy": true}], "energy_above_that_mixture_meV_per_atom": 40}, "structure": {"cell": {"a": 5.713, "b": 22.281, "c": 5.712}, "sites": [["Sr", "4c", 0, 0.0764, 0.25], ["Sr", "4c", 0, 0.2494, 0.25], ["Sr", "4c", 0, 0.4222, 0.25], ["Zn", "4c", 0, 0.6605, 0.25], ["In", "4c", 0, 0.8397, 0.25]], "relaxed_in": "r²SCAN", "before_relaxation": {"source": "a calculated one from the Alexandria database", "space_group": "Cmcm", "cell": {"a": 5.758, "b": 22.066, "c": 5.746}, "sites": [["Sr", "4c", 0, 0.074, 0.25], ["Sr", "4c", 0, 0.2493, 0.25], ["Sr", "4c", 0, 0.4243, 0.25], ["Zn", "4c", 0, 0.6594, 0.25], ["In", "4c", 0, 0.8411, 0.25]]}}, "notes_on_the_results": {"notes": ["The strongest bonds, judged by their lengths, form layers, and the shortest contact between those is Sr–Sr at 4.45 Å.", "The relaxed crystal is itself among the listed phases, one from Alexandria.", "No moments survive from a start with parallel spins. The first, coarse run had moments, which died in the relaxation.", "The Sr–Sr contact of 4.45 Å isn't counted as a bond, but is at most 5% longer than the bonds in Sr metal, so the crystal's bonding may well be three-dimensional after all."]}, "run_times": {"relaxation_and_ground_state": ["The learned potential PET-MAD, first guess at the structure, which DFT may not use (10 atoms): 12 s on 4 vCPUs (AMD EPYC).", "r²SCAN single point, 3 runs (10 atoms): from 15 s (100 k-points, light settings) to 32 s (32 k-points, spin-polarised) on 4 vCPUs (AMD EPYC), summing to 76 s.", "r²SCAN relaxation, 3 runs (10 atoms): from 11 s (280 k-points, 3 steps) to 30 s (100 k-points, spin-polarised, 5 steps) on 16 vCPUs, summing to 60 s.", "r²SCAN single point with band energies (10 atoms, 128 k-points, bands at 134 k-points): 18 s on 16 vCPUs (AMD EPYC).", "Together these used 27 vCPU-minutes."]}}